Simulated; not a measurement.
{"formula": "Ca8Zn2Ga", "space_group": "C2/m", "property": "orbital make-up of the electronic states", "method": {"name": "r²SCAN, with Löwdin's projections of the states", "program": "our DFT code", "known_error": "In our tests on 61 crystals, our DFT code and VASP agreed within 0.05 eV on a centre and 1 point on a share nine times in ten, but another choice of orbitals often changes a share by 10 to 60% of itself, and typically moves a centre by 0.1 eV, or by 0.3 for an early metal's d and 0.7 for a metal's p."}, "notes": ["Our DFT code projects the states on free atoms' orbitals, made orthogonal by Löwdin's method, and our own script averages over energy, so counts and shares are approximate.", "A shell's centre is the mean energy of the middle 80% of its filled states, over all its element's atoms, and its marks are the means around their 10% and 90% points. Its count includes its share of the bonds, so a formally empty shell has one too.", "In our tests against measurement (in arXiv:1505.05245 and arXiv:2007.11150), r²SCAN put the d states of Zn and Cd 1.6 to 3.2 eV too high.", "Energies are from the Fermi level, and states are counted down to −17 eV. A shell may have gaps between its marks, so its centre is a mean and needn't be a level. Weight in a distant band can pull a mark far out, and the centre too.", "Densities of states are of both spins, and are converged to about 5%, except beside narrow peaks and in dips. Those at the Fermi level are averaged over about 0.1 eV, so beside a steep edge they take in its tail.", "The rest of the states lies in shells that aren't named, such as most elements' outer s, or in no orbital, as between the atoms. Most metals' empty p shells aren't projected on, so their neighbours' counts and shares take in part of that weight.", "The empty d shell of Ca is projected on for the shares, and not for the counts.", "The d shell of Ca is wide enough to take in part of the neighbours' states, so its weight at the Fermi level can be too high."], "caution": "The crystal's structure or ground state is in some doubt; see the notes after the results.", "values": {"filled_shells": {"Zn 3d": {"electrons_per_atom": 10.0, "centre_eV": -6.96, "lower_mark_eV": -7.0, "upper_mark_eV": -6.9}, "Ga 4s": {"electrons_per_atom": 1.7, "centre_eV": -5.66, "lower_mark_eV": -6.2, "upper_mark_eV": -2.7}, "Ga 4p": {"electrons_per_atom": 3.8, "centre_eV": -1.1, "lower_mark_eV": -2.2, "upper_mark_eV": -0.3}}, "states_at_the_fermi_level_per_eV_per_atom": 0.59, "mean_states_per_eV_per_atom_in_ranges_from_the_fermi_level": {"−1.5 to 0 eV": 0.68, "−0.3 to 0 eV": 0.93, "0 to 0.3 eV": 0.57, "0 to 1.5 eV": 0.77}, "shares_at_the_fermi_level_percent": {"Ca 3d": 61, "Ga 4p": 7, "the rest": 32}, "states_at_the_fermi_level_per_eV_per_atom_of_its_element": {"Ca 3d": 0.49, "Zn 3d": 0.003, "Ga 4s": 0.012, "Ga 4p": 0.48}}, "structure": {"cell": {"a": 18.753, "b": 5.331, "c": 7.34, "beta": 108.38}, "sites": [["Ca", "4i", 0.094, 0, 0.444], ["Ca", "4i", 0.1674, 0, 0.9668], ["Ca", "4i", 0.2962, 0, 0.6846], ["Ca", "4i", 0.4684, 0, 0.2042], ["Zn", "4i", 0.318, 0, 0.2935], ["Ga", "2a", 0, 0, 0]], "relaxed_in": "r²SCAN", "starting_structure": "a calculated one from the Alexandria database"}, "ground_state": {"method": "r²SCAN", "program": "our DFT code", "energy_above_hull_meV_per_atom": 27, "magnetic_order": "ferromagnetic"}, "notes_on_the_results": {"notes": ["Within 1.5 eV of the Fermi level the density of states, per eV and atom and averaged over about 0.1 eV, is highest (1.28) at the upper end of that range. Within 1.5 eV of the Fermi level it is lowest (0.37) at the lower end of that range.", "The remaining notes are on the crystal's structure and ground state.", "DFT often gives a metal weak moments that the real one lacks, so this one's may not be real."]}, "run_times": {"this_property": ["Our DFT code, r²SCAN single point with density of states, 2 runs (11 atoms, 245 k-points, 1,690-point k-mesh for the density of states, spin-polarised): 3.0 to 3.4 min each on 16 vCPUs (AMD EPYC).", "Of these, the runs added for the analysis of the shells (methods run: r²SCAN) used 48 vCPU-minutes.", "Of these, the runs added for the analysis of the Fermi level (methods run: r²SCAN) used 54 vCPU-minutes.", "A calculation may also rest on runs that weren't added for it."]}}